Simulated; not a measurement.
{"defect": "a vacancy of O", "passivant": "2 F", "place": "0.5 Å into the amorphous HfO₂ from interface 1, amorphous La₂O₃ under amorphous HfO₂", "stack": "amorphous La₂O₃ on amorphous HfO₂", "series": ["the passivants of one O vacancy (at O190, a vacancy of O) in a stack of amorphous La₂O₃ on amorphous HfO₂, by the passivant"], "model": "The clean cell has 210 atoms and is 11.0 × 11.0 Å in the plane. It repeats 13 Å of amorphous La₂O₃ and 12 Å of amorphous HfO₂, with no vacuum. The periodic stack has 13 Å of amorphous La₂O₃ and 12 Å of amorphous HfO₂, with two abrupt interfaces and no hydrogen. Both glasses were melted and quenched together, with walls to keep their cations from mixing, on the learned potential NEP89, and then annealed on the learned potential PET-MAD, while a restraint kept the layers from polarising along the normal. This one was chosen from 8 that r²SCAN relaxed, by their energies, gaps, built-in fields and odd coordinations. r²SCAN aged it by keeping whichever of 280 local disturbances lowered it, and relaxed its atoms and its period at a fixed area. It is one model of many possible local structures.", "method": "Plane-wave PAW DFT in our DFT code, with waves that fade out about a cutoff of 510 eV and end at 561, the one k-point (¼, ¼, ¼) and 0.01 eV of Gaussian smearing. The meta-GGA r²SCAN and the screened hybrid HSE06 each relaxed all the atoms, at a fixed lattice. The learned potential PET-MAD, which knows no charge, relaxed 40 starts of the bare defect and 60 with the passivant, and proposed their forms. Rough neutral single points, and then the relaxed states' orbitals, suggested which charges could be stable with the Fermi level between about -0.7 and 5.0 eV on HSE06's scale below. No charge past ±4 was tried, nor past ±2 in a cell that differs from the clean one only by an O atom or an added H. r²SCAN relaxed the likeliest forms, and any that were built by rule, with the charge +2, +1, 0, −1 or −2 when bare and +4, +3, +2, +1 or 0 with the passivant. In each charge that the bare defect or the passivated one held, it also relaxed any new form among the lowest two that another learned potential found from those forms and 32 or more distortions. For the bare and the passivated defect that search had two rounds, whose starts and forms are counted together, repeats included. The second had more and other distortions, and handed up to twice as many forms to r²SCAN. In the end each charge's Gaussian was moved across the layers from the defect's centre, by its fitted dipole over that charge and by 4 Å at most. The dipole was fitted again there, and that correction is the one used unless it gave a lower energy. The forms were then ranked again. HSE06 relaxed the lowest of them, and further starts. Each charge's lowest state was then solved again with a free spin and a search for lower electronic states. A charge counts only if it stays at the defect, and its periodic images are removed by this study's own solution of Komsa and Pasquarello's model for layered dielectrics. The single points are only of the charges that HSE06 holds. So small a cell can't show a shallow level. A layer's band edges are calculated apart, in the same functional on a k-mesh, and lined up by the potential at its inner atoms. They are the bulk material's, and lack a thin layer's confinement, though a monolayer's are those of the lone sheet. A crystal's have r²SCAN's shift from spin–orbit coupling, which nothing else has, and a glass's lie in the tails of its bands. No energy has vibrations or temperature.", "known_errors": "Against 10 measured activation energies of H₂'s reaction with dangling bonds and of the H's loss, with zero-point terms, HSE06 was 0.35 eV off on average (16% of their size). That missed our marks, but beat predicting no change between like cases. The others' mean misses were: HISS 0.36 eV (17%), r²SCAN 0.39 eV (18%). At the Si and Ge of a channel, its barriers counted from H₂ in the gas were on average 0.33 eV too low (21%), and its energies to free an H atom 0.48 eV too high (18%). Some of the measured barriers count from H₂ dissolved in the oxide, which could move that first error by 0.1 eV (6%) either way. Those are all in Si, SiGe, SiC or SiO₂, and no other material's, passivant's or step's energy was checked. r²SCAN's anharmonic X–H stretches were on average 2.6% from 12 measured ones, some of them on free surfaces. That failed our check, as it did no better between like cases than predicting no change. Against 10 measured levels of dangling bonds at Si and SiC under SiO₂, HSE06 was 0.58 eV off on average (28% of the gap). That failed our check, as it did no better between like cases than predicting no change. On Si its +1/0 levels were on average 0.31 eV too low (28%), and its 0/−1 levels 0.13 eV too high (12%). On SiC those of a C adatom over a second-layer C, which may not be the measured centre, were 2.01 eV too high (62%). Against 46 measured levels of main-group defects in bulk crystals, placed in the middle of such stacks' channels, HSE06 gave a value for 43, and was 0.13 eV off on average (7% of the gap). That missed our marks, but beat predicting no change between like cases. Against 24 measured levels of transition metals placed likewise, HSE06 was 0.18 eV off on average (13% of the gap). That passed our check. Against 9 measured levels in insulators, which are less surely assigned, HSE06 gave a value for 7, and was 0.54 eV off on average (8% of the insulator's calculated gap), mostly too low. That missed our marks, but beat predicting no change between like cases. Against 36 measured valence offsets at insulators, HSE06 was 0.73 eV off on average (36% of their size), mostly too low. That missed our marks, but beat predicting no change between like cases. HSE06's isotropic hyperfine couplings were a median of 22% from 9 measured ones. That missed our marks, but beat predicting no change between like cases. A 4×4 k-mesh moved r²SCAN's formation energies of seven defects by up to 0.03 eV (about 1%) in a stack on Si that is 12 Å wide, and a Si vacancy's by 0.18 eV (about 5%) in one of 11 Å. The search for forms had one round unless the method says two, and it can miss a lower one, above all in a glass. After one round, a harder search put some charge over 0.1 eV lower in r²SCAN in 18 of 70 random defects, by 0.55 eV on average (19% of those formation energies) and up to 1.3. After two, a third round did so in 8 of 50 others, by 0.47 eV on average (23% of those formation energies) and up to 1.0. A state with fewer than two unpaired electrons had our DFT code's light search for lower electronic states, and its standard one lowered none of 180 such states. In 139 defects, VASP's r²SCAN levels on the same structures differed by 0.02 eV on average (0.8% of the first layer's HSE06 gap). In 73 cases drawn at random, a wider search from another seed found a passivated form over 0.1 eV lower in r²SCAN for 21, by up to 3.44 eV (74% of its binding energy). In 69 cases, VASP's r²SCAN binding energy on the same structures differed by 0.03 eV on average (0.5%).", "notes": ["No binding energy is given at the valence edge in HSE06, HISS and r²SCAN. There the passivated cell alone has put two holes into a further bond between the stack's own O atoms, as the oxides of Hf and In can by themselves, so that gain would pass for the passivant's doing. The two cells' effects on the gap may differ for the same reason.", "The lone interstitial: In HSE06's charge −1 it brings the new bonds La27–O187, Hf93–F211, Hf100–F211, Hf105–O132, Hf123–F211 and Hf129–O189.", "Bare: No vacancy was annealed. An ionic glass can close up around an ionised one, so charge +2 may reach lower forms, which would raise its levels. In two bulk cells of amorphous IGZO, anneals gained 0.5 to 0.9 eV, though much of that may have been the glass's own ageing.", "Bare: A level within about 1 eV of an edge of amorphous HfO₂ may be that of a carrier which the glass traps by itself, beside the defect.", "With the passivant: In HSE06 these atoms have left their sites in the clean stack, by up to 2.4 Å: in charge +4, +3, +2 and +1, O47; in charge 0, O64. The energies and levels of such a charge include that rearrangement.", "With the passivant: In HSE06's charge +3 and +2 the stack's own anions have bonded to each other (O47–O59), which takes two holes. A level that makes such a bond may be the stack's own, and the search reaches it beside only some defects.", "With the passivant: A level within about 1 eV of an edge of amorphous La₂O₃ may be that of a carrier which the glass traps by itself, beside the defect.", "With the passivant: In charge +4 it lies 0.9 Å into the amorphous La₂O₃ from interface 1, amorphous La₂O₃ under amorphous HfO₂.", "With the passivant: In charge +3 it lies 0.9 Å into the amorphous La₂O₃ from interface 1, amorphous La₂O₃ under amorphous HfO₂.", "With the passivant: In charge +2 it lies 0.9 Å into the amorphous La₂O₃ from interface 1, amorphous La₂O₃ under amorphous HfO₂.", "With the passivant: In charge +1 it lies 0.9 Å into the amorphous La₂O₃ from interface 1, amorphous La₂O₃ under amorphous HfO₂.", "With the passivant: At a level outside the gap of amorphous La₂O₃, one of the two charges would in time give its carrier to those bands. It stays at the defect here, since this thin cell's gap is wider or its own atoms hold it."], "conventions": "Edges, levels and orbitals count from each functional's own valence edge of amorphous La₂O₃, where that layer comes nearest to the bare defect, though a lone interstitial inside that layer counts from the edge at its own place. A built-in field makes that edge vary with depth, which moves any energy that changes the charge. A binding energy is what it takes to remove the passivant, and a reaction energy is negative where passivation gives energy off. An energy at an edge or at mid-gap has the Fermi level there in amorphous La₂O₃, and each defect in its lowest held charge. Atoms keep their numbers in the clean stack, added ones follow those, and z runs across the layers. Each near atom is at its periodic image nearest the defect, so a bond may cross the cell's edge. An IAO charge is an atom's charge in our DFT code's intrinsic atomic orbitals.", "band_edges_eV": {"HSE06": {"amorphous La₂O₃": {"valence": 0.0, "conduction": 4.72}, "amorphous HfO₂": {"valence": -0.68, "conduction": 4.87}}, "HISS": {"amorphous La₂O₃": {"valence": 0.0, "conduction": 5.35}, "amorphous HfO₂": {"valence": -0.84, "conduction": 5.52}}, "TASK": {"amorphous La₂O₃": {"valence": 0.0, "conduction": 4.85}, "amorphous HfO₂": {"valence": -0.67, "conduction": 4.64}}, "r²SCAN": {"amorphous La₂O₃": {"valence": 0.0, "conduction": 3.73}, "amorphous HfO₂": {"valence": -0.56, "conduction": 3.88}}}, "binding_energy_eV": {"against 2 free F atoms": {"with both in charge +2": {"HSE06": 8.42, "HISS": 8.65, "r²SCAN": 8.9}, "with both in charge +1": {"HSE06": 9.79, "HISS": 10.06, "r²SCAN": 10.53}, "with both in charge 0": {"HSE06": 13.05, "HISS": 13.47, "r²SCAN": 13.8}, "at mid-gap": {"HSE06": 10.59, "HISS": 10.59, "r²SCAN": 11.69}, "at the conduction edge": {"HSE06": 12.32, "HISS": 12.68, "r²SCAN": 13.57}}, "against 2 separate atoms of interstitial F, as found at one place 5.8 Å into the amorphous HfO₂": {"at mid-gap, where HSE06 gives that the charge −1": {"HSE06": 3.65, "r²SCAN": 3.59}, "at the conduction edge, where HSE06 gives that the charge −1": {"r²SCAN": 1.74}}}, "reaction_energy_at_mid-gap_eV": {"exchanging atoms with F₂ molecules": {"HSE06": -9.04, "HISS": -9.29, "r²SCAN": -9.98}, "from 2 HF, giving off H₂": {"HSE06": -3.23, "HISS": -3.21, "r²SCAN": -4.34}}, "effect on the gap of amorphous La₂O₃": {"bare, it has a deep level in the gap; with the passivant, it has a deep level in the gap": ["HSE06", "HISS", "TASK", "r²SCAN"]}, "lowest_held_charges_as_the_Fermi_level_rises_through_that_gap": {"bare": {"HSE06": ["+2", "+1", "0", "−1", "−2"], "HISS": ["+2", "+1", "0", "−1", "−2"], "TASK": ["+2", "+1", "0", "−1", "−2"], "r²SCAN": ["+2", "+1", "0", "−1"]}, "passivated": {"HSE06": ["+3", "+2", "0"], "HISS": ["+4", "+3", "+2", "0"], "TASK": ["+3", "+2", "0"], "r²SCAN": ["+3", "+2", "0"]}}, "charge_transition_levels_eV": {"bare": {"+2/+1": {"HSE06": 3.56, "HISS": 4.07, "TASK": 3.17, "r²SCAN": 2.84}, "+1/0": {"HSE06": 3.62, "HISS": 4.17, "TASK": 3.21, "r²SCAN": 3.0}, "0/−1": {"HSE06": 4.3, "HISS": 4.91, "TASK": 3.59, "r²SCAN": 3.51}, "−1/−2": {"HSE06": 4.42, "HISS": 5.01, "TASK": 3.97, "r²SCAN": 3.75}}, "passivated": {"+4/+3": {"HSE06": -0.23, "HISS": 0.09, "TASK": -0.58}, "+3/+2": {"HSE06": 0.98, "HISS": 1.36, "TASK": 0.15, "r²SCAN": 0.19}, "+2/+1, which are never the lowest together in HSE06": {"HSE06": 2.19, "HISS": 2.66, "TASK": 1.08, "r²SCAN": 1.2}, "+2/0": {"HSE06": 1.28, "HISS": 1.71, "TASK": 0.21, "r²SCAN": 0.47}, "+1/0, which are never the lowest together in HSE06": {"HSE06": 0.36, "HISS": 0.75, "TASK": -0.67, "r²SCAN": -0.26}}}, "agreement_of_the_functionals": {"spread_of_the_binding_energy_at_mid-gap": "1.10 eV, or 10% of HSE06's binding energy", "all_give_the_reaction_with_the_elements_one_sign": true}, "bare_at_mid-gap_in_HSE06": [{"charge": "+2", "net_spin_moment_mu_B": 0, "atoms": [{"atom": "Hf107", "bonds_angstrom": {"O135": 2.09, "O165": 2.11, "O147": 2.113, "O179": 2.148, "O152": 2.167, "O140": 2.226, "O151": 2.261}, "iao_charge": 1.54, "iao_charge_in_the_clean_stack": 1.56}, {"atom": "Hf116", "bonds_angstrom": {"O81": 1.959, "O156": 2.056, "O80": 2.063, "O151": 2.133, "O85": 2.168, "O131": 2.187}, "iao_charge": 1.45, "iao_charge_in_the_clean_stack": 1.47}, {"atom": "La35", "bonds_angstrom": {"O64": 2.264, "O194": 2.379, "O169": 2.424, "O58": 2.428, "O62": 2.488, "O87": 2.677, "O81": 3.046}, "iao_charge": 1.13, "iao_charge_in_the_clean_stack": 1.14}, {"atom": "La26", "bonds_angstrom": {"O81": 2.384, "O40": 2.42, "O47": 2.451, "O62": 2.468, "O75": 2.581, "O65": 2.608, "O135": 2.672}, "iao_charge": 1.16, "iao_charge_in_the_clean_stack": 1.14}, {"atom": "La13", "bonds_angstrom": {"O204": 2.283, "O37": 2.381, "O76": 2.445, "O69": 2.504, "O38": 2.529, "O44": 2.676}, "iao_charge": 1.1, "iao_charge_in_the_clean_stack": 1.11}, {"atom": "O41", "bonds_angstrom": {"La25": 2.384, "La6": 2.509, "La31": 2.526, "La27": 2.621}, "bond_angles_degrees": [87.4, 98.2, 100.0, 105.8, 112.3, 149.2], "iao_charge": -0.77, "iao_charge_in_the_clean_stack": -0.76}, {"atom": "La14", "bonds_angstrom": {"O181": 2.283, "O57": 2.358, "O79": 2.365, "O76": 2.416, "O197": 2.458}, "iao_charge": 1.1, "iao_charge_in_the_clean_stack": 1.14}, {"atom": "O47", "bonds_angstrom": {"La21": 2.375, "La26": 2.451, "La2": 2.452, "La4": 2.696}, "bond_angles_degrees": [87.2, 96.8, 99.3, 102.2, 126.3, 137.1], "iao_charge": -0.76, "iao_charge_in_the_clean_stack": -0.78}], "distances_across_the_defect_angstrom": {"Hf107–Hf116": 3.87, "Hf116–La35": 3.92, "Hf116–La26": 4.17, "Hf107–La26": 4.2, "La35–La26": 4.36, "Hf107–La35": 4.52}, "new_bonds_angstrom": {"La26–O47": 2.45, "La27–O41": 2.62, "La35–O81": 3.05, "Hf107–O140": 2.23}, "broken_bonds_angstrom": {"La13–O41": 3.93, "La14–O47": 4.39, "La18–O37": 3.39, "Hf119–O140": 2.9}, "largest_move_of_a_host_atom_angstrom": {"within 5 Å": 1.43, "beyond": 0.85}, "included_correction_for_periodic_images_eV": 0.15}], "passivated_in_HSE06": [{"charge": "+4", "net_spin_moment_mu_B": 2, "atoms": [{"atom": "F211", "bonds_angstrom": {"Hf107": 2.171, "Hf116": 2.198, "La35": 2.597}, "bond_angles_degrees": [108.2, 118.3, 131.2], "iao_charge": -0.46}, {"atom": "F212", "bonds_angstrom": {"La2": 2.423, "La21": 2.511, "La4": 2.687, "La26": 2.948}, "bond_angles_degrees": [90.4, 90.8, 92.0, 97.2, 128.0, 134.7], "iao_charge": -0.5}, {"atom": "Hf107", "bonds_angstrom": {"O165": 2.068, "O147": 2.138, "O135": 2.149, "O179": 2.15, "F211": 2.171, "O151": 2.175, "O152": 2.249}, "iao_charge": 1.61, "iao_charge_in_the_clean_stack": 1.56}, {"atom": "Hf116", "bonds_angstrom": {"O80": 2.024, "O81": 2.052, "O156": 2.096, "O151": 2.141, "O85": 2.16, "F211": 2.198, "O131": 2.352}, "iao_charge": 1.52, "iao_charge_in_the_clean_stack": 1.47}, {"atom": "La35", "bonds_angstrom": {"O64": 2.375, "O169": 2.382, "O58": 2.404, "O194": 2.41, "O62": 2.516, "O87": 2.576, "F211": 2.597, "O206": 2.942}, "iao_charge": 1.14, "iao_charge_in_the_clean_stack": 1.14}, {"atom": "La26", "bonds_angstrom": {"O81": 2.315, "O40": 2.396, "O65": 2.455, "O62": 2.462, "O135": 2.511, "O75": 2.655, "F212": 2.948}, "iao_charge": 1.17, "iao_charge_in_the_clean_stack": 1.14}, {"atom": "O79", "bonds_angstrom": {"La14": 2.358, "La2": 2.658, "La34": 2.693, "La7": 2.789}, "bond_angles_degrees": [84.1, 92.3, 93.1, 117.7, 124.6, 136.9], "iao_charge": -0.51, "iao_charge_in_the_clean_stack": -0.73}, {"atom": "O47", "bonds_angstrom": {"O59": 1.311, "La21": 3.014, "La14": 3.039}, "bond_angles_degrees": [105.9, 113.7, 134.7], "iao_charge": -0.24, "iao_charge_in_the_clean_stack": -0.78}], "distances_across_the_defect_angstrom": {"Hf107–Hf116": 3.54, "Hf107–La26": 3.91, "Hf116–La26": 4.02, "Hf116–La35": 4.12, "Hf107–La35": 4.35, "La35–La26": 4.5}, "new_bonds_angstrom": {"La2–F212": 2.42, "La4–F212": 2.69, "La15–O71": 2.44, "La18–O77": 2.73, "La21–F212": 2.51, "La23–O52": 2.6, "La26–F212": 2.95, "La27–O41": 2.81, "La35–O206": 2.94, "La35–F211": 2.6, "O47–O59": 1.31, "Hf107–F211": 2.17, "Hf114–O210": 2.7, "Hf116–F211": 2.2}, "broken_bonds_angstrom": {"La2–O47": 3.59, "La4–O47": 5.1, "La9–O52": 3.35, "La10–O77": 3.5, "La13–O41": 3.93, "La18–O37": 3.67, "La28–O71": 3.22}, "largest_move_of_a_host_atom_angstrom": {"within 5 Å": 2.44, "beyond": 0.8}, "hirshfeld_spins": {"O79": 0.69, "O47": 0.47, "O59": 0.47, "O181": 0.11}, "hyperfine_couplings_MHz": [{"atom": "O79", "isotope": "O-17", "isotropic": -17.5, "principal_values": [-127.2, 37.3, 37.3]}, {"atom": "O59", "isotope": "O-17", "isotropic": -22.4, "principal_values": [-109.2, 19.9, 22.3]}, {"atom": "O47", "isotope": "O-17", "isotropic": -20.8, "principal_values": [-106.8, 20.8, 23.8]}, {"atom": "La14", "isotope": "La-139", "isotropic": -18.2, "principal_values": [-80.2, -75.3, 100.8]}], "localised_orbitals": [{"eV": 0.38, "spin": "down", "filling": 0.0, "share_on_the_near_atoms": 0.67, "largest_shares": {"O79": 0.64, "O181": 0.1}}], "included_correction_for_periodic_images_eV": 0.45}, {"charge": "+3", "net_spin_moment_mu_B": 1, "atoms": [{"atom": "F211", "bonds_angstrom": {"Hf107": 2.167, "Hf116": 2.198, "La35": 2.589}, "bond_angles_degrees": [108.2, 118.0, 131.7], "iao_charge": -0.46}, {"atom": "F212", "bonds_angstrom": {"La2": 2.443, "La21": 2.508, "La4": 2.669, "La26": 2.91}, "bond_angles_degrees": [91.6, 92.1, 92.8, 95.1, 128.0, 136.4], "iao_charge": -0.5}, {"atom": "Hf107", "bonds_angstrom": {"O165": 2.07, "O147": 2.134, "O135": 2.143, "O179": 2.152, "F211": 2.167, "O151": 2.175, "O152": 2.255}, "iao_charge": 1.6, "iao_charge_in_the_clean_stack": 1.56}, {"atom": "Hf116", "bonds_angstrom": {"O80": 2.014, "O81": 2.042, "O156": 2.096, "O151": 2.14, "O85": 2.164, "F211": 2.198, "O131": 2.374}, "iao_charge": 1.51, "iao_charge_in_the_clean_stack": 1.47}, {"atom": "La35", "bonds_angstrom": {"O64": 2.37, "O169": 2.39, "O58": 2.399, "O194": 2.413, "O62": 2.513, "O87": 2.568, "F211": 2.589, "O206": 2.969}, "iao_charge": 1.13, "iao_charge_in_the_clean_stack": 1.14}, {"atom": "La26", "bonds_angstrom": {"O81": 2.323, "O40": 2.384, "O62": 2.464, "O65": 2.49, "O135": 2.538, "O75": 2.589, "F212": 2.91}, "iao_charge": 1.17, "iao_charge_in_the_clean_stack": 1.14}, {"atom": "O47", "bonds_angstrom": {"O59": 1.311, "La21": 2.995, "La14": 3.051}, "bond_angles_degrees": [103.4, 112.7, 137.9], "iao_charge": -0.24, "iao_charge_in_the_clean_stack": -0.78}, {"atom": "O59", "bonds_angstrom": {"O47": 1.311, "La11": 2.64, "La20": 2.703, "La31": 2.972}, "bond_angles_degrees": [78.6, 95.6, 97.0, 113.9, 135.9, 141.9], "iao_charge": -0.21, "iao_charge_in_the_clean_stack": -0.73}], "distances_across_the_defect_angstrom": {"Hf107–Hf116": 3.54, "Hf107–La26": 3.94, "Hf116–La26": 4.03, "Hf116–La35": 4.11, "Hf107–La35": 4.34, "La35–La26": 4.5}, "new_bonds_angstrom": {"La2–F212": 2.44, "La4–F212": 2.67, "La15–O71": 2.47, "La18–O77": 2.78, "La21–F212": 2.51, "La23–O52": 2.56, "La26–F212": 2.91, "La27–O41": 2.68, "La35–O206": 2.97, "La35–F211": 2.59, "O47–O59": 1.31, "Hf107–F211": 2.17, "Hf116–F211": 2.2}, "broken_bonds_angstrom": {"La2–O47": 3.6, "La4–O47": 5.15, "La9–O52": 3.45, "La10–O77": 3.43, "La13–O41": 4.0, "La18–O37": 3.63, "La28–O71": 3.17}, "largest_move_of_a_host_atom_angstrom": {"within 5 Å": 2.46, "beyond": 0.9}, "hirshfeld_spins": {"O47": 0.47, "O59": 0.47}, "hyperfine_couplings_MHz": [{"atom": "O59", "isotope": "O-17", "isotropic": -44.7, "principal_values": [-218.2, 40.0, 44.0]}, {"atom": "O47", "isotope": "O-17", "isotropic": -42.1, "principal_values": [-215.3, 42.3, 46.8]}, {"atom": "La14", "isotope": "La-139", "isotropic": 8.3, "principal_values": [5.5, 5.6, 13.8]}, {"atom": "La21", "isotope": "La-139", "isotropic": 5.8, "principal_values": [3.1, 3.2, 11.1]}], "included_correction_for_periodic_images_eV": 0.19}, {"charge": "+2", "net_spin_moment_mu_B": 0, "atoms": [{"atom": "F211", "bonds_angstrom": {"Hf107": 2.171, "Hf116": 2.198, "La35": 2.583}, "bond_angles_degrees": [108.8, 117.7, 131.6], "iao_charge": -0.46}, {"atom": "F212", "bonds_angstrom": {"La2": 2.438, "La21": 2.5, "La4": 2.654, "La26": 2.949}, "bond_angles_degrees": [91.5, 91.7, 92.3, 96.6, 130.4, 132.7], "iao_charge": -0.5}, {"atom": "Hf107", "bonds_angstrom": {"O165": 2.071, "O147": 2.132, "O135": 2.139, "O179": 2.159, "F211": 2.171, "O151": 2.171, "O152": 2.255}, "iao_charge": 1.6, "iao_charge_in_the_clean_stack": 1.56}, {"atom": "Hf116", "bonds_angstrom": {"O80": 2.01, "O81": 2.033, "O156": 2.092, "O151": 2.16, "O85": 2.173, "F211": 2.198, "O131": 2.402}, "iao_charge": 1.51, "iao_charge_in_the_clean_stack": 1.47}, {"atom": "La35", "bonds_angstrom": {"O64": 2.36, "O58": 2.393, "O169": 2.398, "O194": 2.42, "O62": 2.507, "O87": 2.565, "F211": 2.583, "O206": 2.99}, "iao_charge": 1.13, "iao_charge_in_the_clean_stack": 1.14}, {"atom": "La26", "bonds_angstrom": {"O81": 2.317, "O40": 2.387, "O62": 2.476, "O65": 2.512, "O75": 2.523, "O135": 2.549, "F212": 2.949}, "iao_charge": 1.15, "iao_charge_in_the_clean_stack": 1.14}, {"atom": "La2", "bonds_angstrom": {"O68": 2.234, "O51": 2.286, "O75": 2.389, "F212": 2.438, "O79": 2.457}, "iao_charge": 1.1, "iao_charge_in_the_clean_stack": 1.05}, {"atom": "O47", "bonds_angstrom": {"O59": 1.469, "La11": 2.507, "La14": 2.686, "La21": 2.997}, "bond_angles_degrees": [71.4, 88.5, 93.8, 103.4, 116.3, 136.6], "iao_charge": -0.47, "iao_charge_in_the_clean_stack": -0.78}], "distances_across_the_defect_angstrom": {"Hf107–Hf116": 3.55, "Hf107–La26": 3.95, "Hf116–La26": 4.01, "Hf116–La35": 4.1, "Hf107–La35": 4.34, "La35–La26": 4.5}, "new_bonds_angstrom": {"La2–F212": 2.44, "La4–F212": 2.65, "La11–O47": 2.51, "La15–O71": 2.44, "La18–O77": 2.74, "La21–F212": 2.5, "La23–O52": 2.54, "La26–F212": 2.95, "La27–O41": 2.64, "La35–O206": 2.99, "La35–F211": 2.58, "O47–O59": 1.47, "Hf107–F211": 2.17, "Hf116–F211": 2.2}, "broken_bonds_angstrom": {"La2–O47": 3.65, "La4–O47": 5.17, "La9–O52": 3.46, "La10–O77": 3.42, "La13–O41": 3.94, "La18–O37": 3.65}, "largest_move_of_a_host_atom_angstrom": {"within 5 Å": 2.49, "beyond": 0.85}, "localised_orbitals": [{"eV": -0.17, "spin": "both", "filling": 1.0, "share_on_the_near_atoms": 0.37, "largest_shares": {"O47": 0.36, "O59": 0.29, "O204": 0.06}}, {"eV": 0.01, "spin": "both", "filling": 1.0, "share_on_the_near_atoms": 0.41, "largest_shares": {"O47": 0.4, "O59": 0.39}}], "included_correction_for_periodic_images_eV": 0.08}, {"charge": "+1", "net_spin_moment_mu_B": 1, "atoms": [{"atom": "F211", "bonds_angstrom": {"Hf107": 2.173, "Hf116": 2.199, "La35": 2.565}, "bond_angles_degrees": [108.6, 117.0, 132.6], "iao_charge": -0.46}, {"atom": "F212", "bonds_angstrom": {"La2": 2.443, "La21": 2.552, "La4": 2.64, "La26": 2.657}, "bond_angles_degrees": [96.8, 98.1, 98.3, 98.6, 128.3, 128.4], "iao_charge": -0.48}, {"atom": "Hf107", "bonds_angstrom": {"O165": 2.072, "O147": 2.128, "O135": 2.131, "O179": 2.161, "O151": 2.165, "F211": 2.173, "O152": 2.261}, "iao_charge": 1.59, "iao_charge_in_the_clean_stack": 1.56}, {"atom": "Hf116", "bonds_angstrom": {"O80": 2.002, "O81": 2.016, "O156": 2.097, "O151": 2.164, "O85": 2.179, "F211": 2.199, "O131": 2.409}, "iao_charge": 1.5, "iao_charge_in_the_clean_stack": 1.47}, {"atom": "La35", "bonds_angstrom": {"O64": 2.352, "O58": 2.391, "O169": 2.41, "O194": 2.423, "O62": 2.515, "F211": 2.565, "O87": 2.566, "O206": 3.036}, "iao_charge": 1.12, "iao_charge_in_the_clean_stack": 1.14}, {"atom": "La26", "bonds_angstrom": {"O81": 2.312, "O40": 2.394, "O62": 2.486, "O65": 2.533, "O75": 2.555, "O135": 2.573, "F212": 2.657}, "iao_charge": 1.16, "iao_charge_in_the_clean_stack": 1.14}, {"atom": "O47", "bonds_angstrom": {"La21": 2.496, "La14": 2.552, "La11": 2.559}, "bond_angles_degrees": [93.2, 97.2, 137.4], "iao_charge": -0.55, "iao_charge_in_the_clean_stack": -0.78}, {"atom": "O59", "bonds_angstrom": {"La31": 2.325, "La11": 2.366, "La20": 2.485}, "bond_angles_degrees": [104.4, 114.9, 132.0], "iao_charge": -0.63, "iao_charge_in_the_clean_stack": -0.73}], "distances_across_the_defect_angstrom": {"Hf107–Hf116": 3.55, "Hf107–La26": 3.98, "Hf116–La26": 4.01, "Hf116–La35": 4.07, "Hf107–La35": 4.34, "La35–La26": 4.49}, "new_bonds_angstrom": {"La2–F212": 2.44, "La4–F212": 2.64, "La11–O47": 2.56, "La15–O71": 2.49, "La18–O77": 2.71, "La21–F212": 2.55, "La26–F212": 2.66, "La27–O41": 2.63, "La35–O206": 3.04, "La35–F211": 2.56, "Hf107–F211": 2.17, "Hf116–F211": 2.2}, "broken_bonds_angstrom": {"La2–O47": 3.55, "La4–O47": 4.67, "La10–O77": 3.42, "La13–O41": 3.93, "La18–O37": 3.7}, "largest_move_of_a_host_atom_angstrom": {"within 5 Å": 2.01, "beyond": 0.84}, "hirshfeld_spins": {"O47": 0.66, "O59": 0.3}, "hyperfine_couplings_MHz": [{"atom": "O47", "isotope": "O-17", "isotropic": -64.2, "principal_values": [-273.1, 39.6, 41.0]}, {"atom": "O59", "isotope": "O-17", "isotropic": -58.1, "principal_values": [-158.8, -8.0, -7.5]}, {"atom": "La31", "isotope": "La-139", "isotropic": 34.8, "principal_values": [24.4, 24.6, 55.6]}, {"atom": "La21", "isotope": "La-139", "isotropic": 24.1, "principal_values": [11.4, 12.1, 48.8]}], "localised_orbitals": [{"eV": 2.58, "spin": "down", "filling": 0.0, "share_on_the_near_atoms": 0.64, "largest_shares": {"O47": 0.58, "O59": 0.26}}], "included_correction_for_periodic_images_eV": 0.04}, {"charge": "0", "net_spin_moment_mu_B": 0, "atoms": [{"atom": "F211", "bonds_angstrom": {"Hf107": 2.19, "Hf116": 2.224, "La35": 2.615}, "bond_angles_degrees": [109.0, 121.1, 127.3], "iao_charge": -0.48}, {"atom": "F212", "bonds_angstrom": {"La35": 2.306, "La21": 2.469, "La28": 2.531}, "bond_angles_degrees": [105.0, 111.4, 142.4], "iao_charge": -0.45}, {"atom": "Hf107", "bonds_angstrom": {"O165": 2.074, "O135": 2.122, "O147": 2.135, "O151": 2.168, "O179": 2.183, "F211": 2.19, "O152": 2.249}, "iao_charge": 1.6, "iao_charge_in_the_clean_stack": 1.56}, {"atom": "Hf116", "bonds_angstrom": {"O80": 1.973, "O81": 2.023, "O156": 2.087, "O85": 2.192, "O151": 2.203, "F211": 2.224, "O131": 2.51}, "iao_charge": 1.5, "iao_charge_in_the_clean_stack": 1.47}, {"atom": "La35", "bonds_angstrom": {"F212": 2.306, "O169": 2.345, "O58": 2.346, "O194": 2.352, "O87": 2.571, "O62": 2.577, "F211": 2.615, "O206": 2.806}, "iao_charge": 1.13, "iao_charge_in_the_clean_stack": 1.14}, {"atom": "La26", "bonds_angstrom": {"O81": 2.371, "O40": 2.448, "O64": 2.47, "O75": 2.48, "O62": 2.509, "O135": 2.559, "O65": 2.63}, "iao_charge": 1.11, "iao_charge_in_the_clean_stack": 1.14}, {"atom": "La28", "bonds_angstrom": {"O49": 2.408, "O71": 2.418, "O69": 2.479, "F212": 2.531, "O166": 2.569, "O87": 2.645, "O43": 2.705}, "iao_charge": 1.21, "iao_charge_in_the_clean_stack": 1.21}, {"atom": "O64", "bonds_angstrom": {"La21": 2.289, "La17": 2.355, "La26": 2.47, "La2": 2.508}, "bond_angles_degrees": [94.1, 99.1, 101.8, 109.3, 114.6, 129.3], "iao_charge": -0.68, "iao_charge_in_the_clean_stack": -0.69}], "distances_across_the_defect_angstrom": {"Hf107–Hf116": 3.59, "Hf107–La26": 3.98, "Hf116–La26": 4.07, "Hf116–La35": 4.22, "Hf107–La35": 4.31, "La35–La26": 4.6}, "new_bonds_angstrom": {"La2–O64": 2.51, "La15–O80": 3.14, "La21–F212": 2.47, "La26–O64": 2.47, "La28–F212": 2.53, "La29–O75": 2.55, "La35–O206": 2.81, "La35–F211": 2.62, "La35–F212": 2.31, "Hf107–F211": 2.19, "Hf116–F211": 2.22}, "broken_bonds_angstrom": {"La28–O64": 4.66, "La35–O64": 4.27}, "largest_move_of_a_host_atom_angstrom": {"within 5 Å": 2.0, "beyond": 0.82}, "included_correction_for_periodic_images_eV": -0.04, "near_atoms_angstrom": {"F211": [-0.56, -0.1, 0.91], "La35": [1.99, -0.47, 0.44], "F212": [1.47, 0.38, -1.64], "O62": [0.34, -2.26, -0.41], "Hf116": [-1.61, 1.73, 0.21], "O81": [-2.04, 0.39, -1.24], "O80": [-0.39, 2.66, -1.04], "La26": [-1.93, -1.97, -1.44], "O131": [-0.14, 2.31, 2.16], "Hf107": [-1.78, -1.09, 2.44], "La21": [-0.43, 0.98, -3.09], "O194": [1.55, -2.14, 2.03], "O64": [-0.23, -1.3, -3.11], "O151": [-2.73, 0.78, 1.85], "O135": [-1.98, -2.66, 1.03], "O152": [0.01, -0.22, 3.49], "O169": [2.58, 1.03, 2.15], "La17": [1.56, -2.65, -2.38], "O58": [3.1, -2.38, -0.33], "O87": [3.97, 1.06, -0.15], "O179": [-0.57, -2.77, 3.13], "O156": [-3.52, 2.4, -0.3], "O85": [-1.8, 3.73, 1.09], "O71": [1.42, 2.21, -3.75], "La28": [3.48, 1.47, -2.72], "O65": [-4.27, -1.94, -0.24], "O43": [3.26, -1.18, -3.19], "O206": [4.14, -1.28, 2.04], "O147": [-3.86, -1.56, 2.5], "O75": [-1.27, -3.82, -2.95], "O165": [-2.57, -0.59, 4.29], "O40": [-3.71, -2.09, -3.12], "O166": [-5.13, 0.63, -2.28], "La2": [-1.51, -2.24, -5.05], "O49": [4.58, 3.62, -2.6], "O69": [4.48, 0.98, -4.93]}}], "higher_forms_with_the_passivant": {"charge +2": {"HSE06": [{"eV_higher": 0.21, "net_spin_moment_mu_B": 0, "new_bonds_angstrom": {"La2–F212": 2.45, "La11–O47": 2.5, "La15–O71": 2.71, "La15–O80": 3.14, "La17–F212": 2.87, "La18–O77": 2.71, "La21–F212": 2.4, "La23–O52": 2.52, "La26–F212": 2.57, "La27–O41": 2.6, "La29–O75": 3.02, "La35–O206": 2.93, "La35–F211": 2.61, "O47–O59": 1.47, "Hf107–F211": 2.18, "Hf116–F211": 2.2}, "broken_bonds_angstrom": {"La2–O47": 3.7, "La3–O166": 3.24, "La4–O47": 5.26, "La9–O52": 3.5, "La10–O77": 3.43, "La13–O41": 3.99, "La17–O64": 3.16, "La18–O37": 3.74, "La28–O43": 3.18}}], "r²SCAN": [{"eV_higher": 0.15, "net_spin_moment_mu_B": 0, "new_bonds_angstrom": {"La2–F212": 2.46, "La11–O47": 2.56, "La15–O71": 2.73, "La15–O80": 3.07, "La17–F212": 2.77, "La18–O77": 2.76, "La21–F212": 2.42, "La23–O52": 2.59, "La26–F212": 2.56, "La27–O41": 2.64, "La29–O75": 2.94, "La35–O206": 2.96, "La35–F211": 2.6, "O47–O59": 1.49, "Hf107–F211": 2.18, "Hf116–F211": 2.2}, "broken_bonds_angstrom": {"La2–O47": 3.67, "La4–O47": 5.2, "La9–O52": 3.42, "La10–O77": 3.4, "La13–O41": 3.91, "La18–O37": 3.64}}, {"eV_higher": 0.6, "net_spin_moment_mu_B": 0, "new_bonds_angstrom": {"La2–F212": 2.48, "La3–O80": 3.09, "La4–F212": 2.78, "La8–O66": 3.11, "La11–O47": 2.57, "La15–O71": 2.43, "La15–O80": 2.66, "La17–O200": 2.93, "La18–O77": 2.82, "La21–F211": 2.66, "La21–F212": 2.49, "La23–O52": 2.69, "La26–F212": 2.82, "La27–O41": 2.61, "La32–O81": 2.87, "La35–O206": 2.8, "La35–F211": 2.36, "O47–O59": 1.49, "Hf107–O140": 2.25, "Hf116–F211": 2.08}, "broken_bonds_angstrom": {"La2–O47": 3.41, "La3–O38": 3.6, "La3–O166": 3.23, "La4–O47": 5.08, "La8–O204": 3.58, "La10–O77": 3.22, "La13–O41": 4.0, "La17–O64": 3.19, "La18–O37": 3.75, "La18–O38": 3.28, "La21–O47": 3.16, "La28–O43": 3.77, "Hf119–O140": 2.89}}]}, "charge +1": {"HSE06": [{"eV_higher": 0.05, "net_spin_moment_mu_B": 1, "new_bonds_angstrom": {"La2–F212": 2.48, "La11–O47": 2.59, "La15–O71": 2.78, "La15–O80": 3.12, "La17–F212": 2.66, "La18–O77": 2.65, "La21–F212": 2.43, "La23–O52": 2.55, "La26–F212": 2.53, "La27–O41": 2.57, "La29–O75": 2.92, "La35–O206": 2.94, "La35–F211": 2.61, "Hf107–F211": 2.18, "Hf116–F211": 2.2}, "broken_bonds_angstrom": {"La2–O47": 3.57, "La3–O166": 3.25, "La4–O47": 4.61, "La9–O52": 3.45, "La10–O77": 3.42, "La13–O41": 3.97, "La17–O64": 3.16, "La18–O37": 3.77, "La28–O43": 3.23}}], "r²SCAN": [{"eV_higher": 0.07, "net_spin_moment_mu_B": 1, "new_bonds_angstrom": {"La2–F212": 2.48, "La10–O71": 3.1, "La11–O47": 2.57, "La15–O71": 2.84, "La15–O80": 3.08, "La17–F212": 2.65, "La18–O77": 2.75, "La21–F212": 2.45, "La26–F212": 2.53, "La27–O41": 2.64, "La29–O75": 2.83, "La35–O206": 2.98, "La35–F211": 2.6, "Hf107–F211": 2.18, "Hf116–F211": 2.2}, "broken_bonds_angstrom": {"La2–O47": 3.62, "La4–O47": 4.6, "La10–O77": 3.35, "La13–O41": 3.88, "La18–O37": 3.65}}]}, "charge 0": {"r²SCAN": [{"eV_higher": 0.17, "net_spin_moment_mu_B": 0, "new_bonds_angstrom": {"La3–F212": 2.73, "La15–F212": 2.6, "La21–F212": 2.52, "La22–F212": 2.94, "La26–O47": 2.61, "La27–O41": 2.62, "La35–O80": 2.53, "La35–F211": 2.53, "Hf107–F211": 2.08, "Hf116–F211": 2.24}, "broken_bonds_angstrom": {"La3–O38": 3.48, "La13–O41": 3.94, "La14–O47": 4.15, "La18–O37": 3.43}}, {"eV_higher": 0.45, "net_spin_moment_mu_B": 0, "new_bonds_angstrom": {"La26–O47": 2.75, "La26–F212": 2.53, "La29–F212": 2.55, "La35–O206": 3.02, "La35–F211": 2.54, "Hf107–F211": 2.17, "Hf116–F211": 2.2, "Hf128–F212": 2.18}, "broken_bonds_angstrom": {"La14–O47": 3.92}}, {"eV_higher": 0.71, "net_spin_moment_mu_B": 0, "new_bonds_angstrom": {"La2–F212": 2.44, "La4–F212": 2.71, "La10–O71": 2.94, "La11–O47": 2.45, "La15–O71": 2.74, "La18–O77": 2.8, "La21–F212": 2.54, "La26–F212": 2.55, "La27–O41": 2.58, "La35–F211": 2.54, "Hf107–F211": 2.17, "Hf116–F211": 2.21}, "broken_bonds_angstrom": {"La2–O47": 3.88, "La4–O47": 4.46, "La10–O77": 3.35, "La13–O41": 3.92, "La18–O37": 3.54}}, {"eV_higher": 1.48, "net_spin_moment_mu_B": 0, "new_bonds_angstrom": {"La15–O71": 3.06, "La26–F212": 2.46, "La32–F212": 2.44, "La35–O206": 3.1, "La35–F211": 2.44, "Hf95–O151": 2.61, "Hf107–F211": 2.26, "Hf107–F212": 2.2, "Hf116–F211": 2.17, "Hf116–F212": 2.25}, "broken_bonds_angstrom": {"La30–O158": 3.46, "La32–O151": 3.5}}]}}, "charges_tried_and_not_held_with_the_passivant": {"r²SCAN": {"+4": "a hole lay in the stack's own filled states, wholly or in part"}}, "run_times": ["r²SCAN relaxation in our DFT code (210 atoms): 86 s on 16 vCPUs (AMD EPYC).", "search of the defect's forms with the learned potential PET-MAD, 6 runs (209 to 211 atoms): 212 to 661 s each on 16 vCPUs (AMD EPYC, Intel Xeon).", "r²SCAN single point with a search for lower states in our DFT code (210 atoms): 409 s on 16 vCPUs (AMD EPYC).", "r²SCAN rough single points on the proposed forms in our DFT code, 14 runs (209 to 211 atoms): 121 to 514 s each on 16 vCPUs (AMD EPYC, AMD EPYC 9755, Intel Xeon, Intel Xeon 6975P-C, Intel Xeon Platinum 8488C).", "r²SCAN relaxation in our DFT code, 54 runs (209 to 211 atoms): 13 to 40 s each on one H100.", "relaxations with a learned potential, and not DFT, 20 runs (209 to 211 atoms): 4 to 20 s each on one shared H100.", "r²SCAN single point with a search for lower states in our DFT code, 10 runs (209 to 211 atoms): 16 to 32 s each on one H100.", "HSE06 relaxation in our DFT code (210 atoms): 26 s on one H200.", "HSE06 single point with a search for lower states in our DFT code (210 atoms): 53 s on one H200.", "HSE06 relaxation in our DFT code, 16 runs (209 to 211 atoms): 20 to 93 s each on one H100.", "HSE06 single point with a search for lower states in our DFT code, 12 runs (209 to 211 atoms): 55 to 187 s each on one H100.", "HISS single point with a search for lower states in our DFT code, 10 runs (209 to 211 atoms): 69 to 239 s each on one H100.", "HISS single point with a search for lower states in our DFT code (210 atoms): 81 s on one H200.", "TASK single point with a search for lower states in our DFT code, 10 runs (209 to 211 atoms): 16 to 36 s each on one H100.", "TASK single point with a search for lower states in our DFT code (210 atoms): 364 s on 16 vCPUs (AMD EPYC)."]}